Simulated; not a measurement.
{"formula": "CdZnS2", "space_group": "P-4m2", "property": "second-order optical susceptibility", "method": {"name": "r²SCAN perturbation theory to third order, for the electrons at low frequency with the ions held", "program": "The DFT code, with our own scripts for the figures over directions", "known_error": "In our tests on 17 crystals with gaps over 1.5 eV in r²SCAN, a main entry was typically 15% from the one measured with infrared light and at worst 3 times it, in NaNO₂, and small entries were far rougher."}, "notes": ["The response has local fields but no excitons, and keeps r²SCAN's own gap, which is about 1.9 eV on its k-mesh, though a mesh can miss the band edges.", "d is half of χ⁽²⁾, in Voigt's notation with x, y and z along a, b and c. Symmetry, and Kleinman's at low frequency, gives the entries that aren't listed, and all change sign in the inverted crystal.", "A powder's d is Kurtz and Perry's root mean square over orientations, which ignores phase matching. The largest d is a size, without its sign.", "Miller's ratio is the powder's d over the cube of the mean linear susceptibility.", "A direction in square brackets is a lattice vector's.", "The remaining notes are on the crystal's structure and ground state.", "The gap in r²SCAN is typically 20 to 30% too narrow, by our tests."], "values": {"powder_d_pm_per_V": 10.7, "largest_d_with_pump_and_harmonic_polarised_alike_pm_per_V": 14.7, "light_polarised_for_that_d": "along [201]", "d_pm_per_V": {"d31": -12.7}, "refractive_indices_for_light_polarised": {"across c": 2.339, "along c": 2.356}, "miller_ratio_pm_per_V": 0.118}, "structure": {"cell": {"a": 3.955, "c": 5.705}, "sites": [["Cd", "1a", 0, 0, 0], ["Zn", "1c", 0.5, 0.5, 0.5], ["S", "2g", 0, 0.5, 0.276]], "relaxed_in": "r²SCAN", "starting_structure": "a calculated one from the Materials Project"}, "ground_state": {"method": "r²SCAN", "program": "dft", "energy_above_hull_meV_per_atom": 20, "magnetic_order": "none"}, "notes_on_the_results": {"notes": ["The remaining notes are on the crystal's structure and ground state.", "Another structure of this formula, one built by analogy in space group I-42d, lies 12 meV per atom below the crystal."]}, "run_times": {"this_property": ["r²SCAN DFPT Raman tensors and χ⁽²⁾ with their ground state (4 atoms, 144 k-points, 968-point k-mesh for the density and further k-points of its own for the field's response): 7 s on one H100 GPU."]}}